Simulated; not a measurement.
{"formula": "Ba2Cu3O4Cl2", "space_group": "I4/mmm", "property": "sound speeds, the Debye temperature, and rough estimates of the thermal conductivity", "method": {"name": "Christoffel's equation for sound, starting from the crystal as relaxed in optB88-vdW", "program": "VASP 6.6.1", "run_in": "optB88-vdW", "by_quantity": ["Debye temperature, longitudinal speed of sound, transverse speed of sound: optB88-vdW, from the elastic constants"], "in_general": "The elastic constants, from strained cells in the ground state's own method, give the speeds and the Debye temperature. Cahill's model gives the conductivity of a glass, and Slack's formula a rough one for the crystal, with no scattering calculated and the anharmonicity guessed from Poisson's ratio. In our test on 51 measured crystals, with r²SCAN's elastic constants, Slack's was typically off by a factor of 2.6, either way. The ground state's own program gives the stresses. Our own scripts fit the elastic constants to them, and apply the published formulas.", "caveats": ["The ground state's runs didn't search the filling of the open d or f shell, so a state of lower energy, perhaps with a gap, may have been missed."]}, "values": {"longitudinal_sound_speed_of_a_polycrystal_in_km/s": 4.23, "shear_sound_speed_of_a_polycrystal_in_km/s": 2.2, "Debye_mean_of_the_sound_speeds_in_km/s": 2.29, "highest_sound_speed_in_any_direction_in_km/s": 5.93, "lowest_sound_speed_in_any_direction_in_km/s": 1.72, "acoustic_impedance_of_a_polycrystal_in_MRayl": 19.7, "Debye_temperature_from_the_elastic_constants_in_K": 254, "least_lattice_thermal_conductivity_at_300_K_by_Cahill's_model_in_W/(m_K)": 0.62, "lattice_thermal_conductivity_at_300_K_by_Slack's_formula_in_W/(m_K)": null}, "structure": {"cell": {"a": 5.551, "c": 13.871}, "sites": [["Ba", "4e", 0, 0, 0.36], ["Cu", "2a", 0, 0, 0], ["Cu", "4c", 0, 0.5, 0], ["O", "8h", 0.245, 0.245, 0], ["Cl", "4d", 0, 0.5, 0.25]], "relaxed_in": "optB88-vdW", "starting_structure": "a measured one from the Crystallography Open Database"}, "notes_on_the_results": {"notes": ["Sound, from the elastic constants by VASP's optB88-vdW: in a polycrystal 4.23 km/s lengthwise and 2.20 in shear, from a bulk modulus of 53.4 GPa, a shear modulus of 22.5 GPa and a density of 4.66 g/cm³. Its acoustic impedance is 19.7 MRayl.", "The three waves' speeds in km/s are 5.93, 2.38 and 1.72 along a; 2.82, 1.72 and 1.72 along c. Over all directions they range from 1.72 to 5.93.", "Debye temperature: 254 K, from a mean speed of 2.29 km/s, which is over the single crystal's directions and weights the slowest waves most.", "Cahill's model gives 0.62 W/(m K) at 300 K for the conductivity that its lattice would have as a glass, which is roughly the least that it could have.", "In optB88-vdW it is a metal, whose electrons carry and scatter heat, so Slack's estimate is left out."]}, "run_times": {"this_calculation": ["The learned potential PET-OMat, finite-difference Hessian to precondition DFT's relaxation, 5 runs (11 atoms): 7 to 9 s each on 4 vCPUs (Intel Xeon), summing to 41 s.", "VASP, optB88-vdW relaxation in a fixed cell for the elastic constants, 5 runs (11 atoms, 11×11×11 k-mesh, spin-polarised): from 13 min (1 step) to 2.3 h (3 steps) on 16 vCPUs (AMD EPYC), summing to 6.0 h.", "Together these used 96 vCPU-hours."]}}